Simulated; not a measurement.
{"series": "Ions by the loss of H from SiH(OH)ₙ, in the gas", "what_changes": "the number of OH ligands, n", "about": "These values are gathered from the members' own records, and the series may have further members that aren't given here. A pair of members is compared in the methods that have both. The methods disagree on it if two put it in opposite orders, each by more than any stated margin, and it's otherwise too close to tell if one is within that margin. Signs are counted likewise. A percentage is null where the mean size is within the margin. Agreement between methods doesn't show that they're right.", "quantities": [{"quantity": "the threshold at 0 K of dissociative attachment, with the electron on what is lost, in eV", "methods_and_checks": ["A threshold is the least energy that an electron has to bring for the parts at rest, with no barrier or resonance calculated, and a negative one means that the step gives out energy. Single points in PySCF, in a triple-zeta basis with diffuse functions (quadruple zeta for CCSD(T)), on ωB97X-D3(BJ) structures, with a shared spin–orbit shift and, unless the value is vertical, zero-point energy. A member may never have been made. Each ion has the lowest form that any start reached. Other isomers weren't searched for, and may lie lower. Thresholds of attachment aren't checked against measurements."], "members": [{"member": "e⁻ + SiH → Si + H⁻", "ωB97M-V": 2.33, "PBE0-D3(BJ)": 2.39, "r²SCAN-D4": 2.32, "B2GP-PLYP-D3(BJ)": 2.48, "CCSD(T)": 2.33}, {"member": "e⁻ + SiH(OH) → Si(OH) + H⁻", "ωB97M-V": 2.41, "PBE0-D3(BJ)": 2.39, "r²SCAN-D4": 2.33, "B2GP-PLYP-D3(BJ)": 2.54, "CCSD(T)": 2.43}, {"member": "e⁻ + SiH(OH)2 → Si(OH)2 + H⁻", "ωB97M-V": 0.79, "PBE0-D3(BJ)": 1.21, "r²SCAN-D4": 1.27, "B2GP-PLYP-D3(BJ)": 1.2, "CCSD(T)": 0.98}, {"member": "e⁻ + SiH(OH)3 → Si(OH)3 + H⁻", "ωB97M-V": 3.39, "PBE0-D3(BJ)": 3.32, "r²SCAN-D4": 3.21, "B2GP-PLYP-D3(BJ)": 3.53, "CCSD(T)": 3.43}], "agreement": {"margin": 0.05, "all methods": {"on_each_member's_sign": {"agree": 4, "disagree": 0}, "on_each_pair's_order": {"agree": 5, "disagree": 0, "too_close_to_tell": 1}}, "PBE0-D3(BJ) against ωB97M-V": {"on_each_member's_sign": {"agree": 4, "disagree": 0}, "on_each_pair's_order": {"agree": 5, "disagree": 0, "too_close_to_tell": 1}, "mean_difference": 0.0975, "mean_absolute_difference_as_percent_of_the_mean_size": 6.4, "mean_absolute_difference_in_changes_between_members_as_percent_of_their_mean_size": 19.7}, "r²SCAN-D4 against ωB97M-V": {"on_each_member's_sign": {"agree": 4, "disagree": 0}, "on_each_pair's_order": {"agree": 5, "disagree": 0, "too_close_to_tell": 1}, "mean_difference": 0.0525, "mean_absolute_difference_as_percent_of_the_mean_size": 8.4, "mean_absolute_difference_in_changes_between_members_as_percent_of_their_mean_size": 26.0}, "B2GP-PLYP-D3(BJ) against ωB97M-V": {"on_each_member's_sign": {"agree": 4, "disagree": 0}, "on_each_pair's_order": {"agree": 6, "disagree": 0}, "mean_difference": 0.207, "mean_absolute_difference_as_percent_of_the_mean_size": 9.3, "mean_absolute_difference_in_changes_between_members_as_percent_of_their_mean_size": 10.8}, "CCSD(T) against ωB97M-V": {"on_each_member's_sign": {"agree": 4, "disagree": 0}, "on_each_pair's_order": {"agree": 6, "disagree": 0}, "mean_difference": 0.0625, "mean_absolute_difference_as_percent_of_the_mean_size": 2.8, "mean_absolute_difference_in_changes_between_members_as_percent_of_their_mean_size": 7.5}}}, {"quantity": "the threshold at 0 K of dissociative ionisation, in eV", "methods_and_checks": ["A threshold is the least energy that an electron has to bring for the parts at rest, with no barrier or resonance calculated, and a negative one means that the step gives out energy. Single points in PySCF, in a triple-zeta basis with diffuse functions (quadruple zeta for CCSD(T)), on ωB97X-D3(BJ) structures, with a shared spin–orbit shift and, unless the value is vertical, zero-point energy. A member may never have been made. Each ion has the lowest form that any start reached. Other isomers weren't searched for, and may lie lower. The check that follows covers only the members that are marked as within it. On 16 measured thresholds of dissociative ionisation (of halomethanes, three hydrides and three carbonyls), ωB97M-V is off by a mean of 0.25 eV (2.1%), which passes the limit of 3% that was set beforehand, as do its trends."], "members": [{"member": "e⁻ + SiH → Si⁺ + H + 2 e⁻", "ωB97M-V": 10.99, "PBE0-D3(BJ)": 11.17, "r²SCAN-D4": 11.3, "B2GP-PLYP-D3(BJ)": 10.99, "CCSD(T)": 11.16}, {"member": "e⁻ + SiH(OH) → Si(OH)⁺ + H + 2 e⁻", "ωB97M-V": 9.6, "PBE0-D3(BJ)": 9.75, "r²SCAN-D4": 9.82, "B2GP-PLYP-D3(BJ)": 9.63, "CCSD(T)": 9.78}, {"member": "e⁻ + SiH(OH)2 → Si(OH)2⁺ + H + 2 e⁻", "ωB97M-V": 10.67, "PBE0-D3(BJ)": 10.74, "r²SCAN-D4": 10.74, "B2GP-PLYP-D3(BJ)": 10.7, "CCSD(T)": 10.84}, {"member": "e⁻ + SiH(OH)3 → Si(OH)3⁺ + H + 2 e⁻", "ωB97M-V": 10.75, "PBE0-D3(BJ)": 10.71, "r²SCAN-D4": 10.74, "B2GP-PLYP-D3(BJ)": 10.72, "CCSD(T)": 10.85}], "agreement": {"margin": 0.05, "all methods": {"on_each_member's_sign": {"agree": 4, "disagree": 0}, "on_each_pair's_order": {"agree": 5, "disagree": 0, "too_close_to_tell": 1}}, "PBE0-D3(BJ) against ωB97M-V": {"on_each_member's_sign": {"agree": 4, "disagree": 0}, "on_each_pair's_order": {"agree": 5, "disagree": 0, "too_close_to_tell": 1}, "mean_difference": 0.09, "mean_absolute_difference_as_percent_of_the_mean_size": 1.0, "mean_absolute_difference_in_changes_between_members_as_percent_of_their_mean_size": 17.4}, "r²SCAN-D4 against ωB97M-V": {"on_each_member's_sign": {"agree": 4, "disagree": 0}, "on_each_pair's_order": {"agree": 5, "disagree": 0, "too_close_to_tell": 1}, "mean_difference": 0.148, "mean_absolute_difference_as_percent_of_the_mean_size": 1.5, "mean_absolute_difference_in_changes_between_members_as_percent_of_their_mean_size": 26.1}, "B2GP-PLYP-D3(BJ) against ωB97M-V": {"on_each_member's_sign": {"agree": 4, "disagree": 0}, "on_each_pair's_order": {"agree": 5, "disagree": 0, "too_close_to_tell": 1}, "mean_difference": 0.0075, "mean_absolute_difference_as_percent_of_the_mean_size": 0.2, "mean_absolute_difference_in_changes_between_members_as_percent_of_their_mean_size": 4.9}, "CCSD(T) against ωB97M-V": {"on_each_member's_sign": {"agree": 4, "disagree": 0}, "on_each_pair's_order": {"agree": 5, "disagree": 0, "too_close_to_tell": 1}, "mean_difference": 0.155, "mean_absolute_difference_as_percent_of_the_mean_size": 1.5, "mean_absolute_difference_in_changes_between_members_as_percent_of_their_mean_size": 5.6}}}, {"quantity": "the threshold at 0 K of dissociative attachment, with the electron on what remains, in eV", "methods_and_checks": ["A threshold is the least energy that an electron has to bring for the parts at rest, with no barrier or resonance calculated, and a negative one means that the step gives out energy. Single points in PySCF, in a triple-zeta basis with diffuse functions (quadruple zeta for CCSD(T)), on ωB97X-D3(BJ) structures, with a shared spin–orbit shift and, unless the value is vertical, zero-point energy. A member may never have been made. Each ion has the lowest form that any start reached. Other isomers weren't searched for, and may lie lower. Thresholds of attachment aren't checked against measurements."], "members": [{"member": "e⁻ + SiH → Si⁻ + H", "ωB97M-V": 1.82, "PBE0-D3(BJ)": 1.53, "r²SCAN-D4": 1.48, "B2GP-PLYP-D3(BJ)": 1.73, "CCSD(T)": 1.64}, {"member": "e⁻ + SiH(OH) → Si(OH)⁻ + H", "ωB97M-V": 2.86, "PBE0-D3(BJ)": 2.47, "r²SCAN-D4": 2.42, "B2GP-PLYP-D3(BJ)": 2.71, "CCSD(T)": 2.74}, {"member": "e⁻ + SiH(OH)3 → Si(OH)3⁻ + H", "ωB97M-V": 2.71, "PBE0-D3(BJ)": 2.7, "r²SCAN-D4": 2.79, "B2GP-PLYP-D3(BJ)": 2.8, "CCSD(T)": 2.79}], "agreement": {"margin": 0.05, "all methods": {"on_each_member's_sign": {"agree": 3, "disagree": 0}, "on_each_pair's_order": {"agree": 2, "disagree": 1}}, "PBE0-D3(BJ) against ωB97M-V": {"on_each_member's_sign": {"agree": 3, "disagree": 0}, "on_each_pair's_order": {"agree": 2, "disagree": 1}, "mean_difference": -0.23, "mean_absolute_difference_as_percent_of_the_mean_size": 9.3, "mean_absolute_difference_in_changes_between_members_as_percent_of_their_mean_size": 36.5}, "r²SCAN-D4 against ωB97M-V": {"on_each_member's_sign": {"agree": 3, "disagree": 0}, "on_each_pair's_order": {"agree": 2, "disagree": 1}, "mean_difference": -0.233, "mean_absolute_difference_as_percent_of_the_mean_size": 11.6, "mean_absolute_difference_in_changes_between_members_as_percent_of_their_mean_size": 50.0}, "B2GP-PLYP-D3(BJ) against ωB97M-V": {"on_each_member's_sign": {"agree": 3, "disagree": 0}, "on_each_pair's_order": {"agree": 2, "disagree": 1}, "mean_difference": -0.05, "mean_absolute_difference_as_percent_of_the_mean_size": 4.5, "mean_absolute_difference_in_changes_between_members_as_percent_of_their_mean_size": 23.1}, "CCSD(T) against ωB97M-V": {"on_each_member's_sign": {"agree": 3, "disagree": 0}, "on_each_pair's_order": {"agree": 2, "disagree": 0, "too_close_to_tell": 1}, "mean_difference": -0.0733, "mean_absolute_difference_as_percent_of_the_mean_size": 5.1, "mean_absolute_difference_in_changes_between_members_as_percent_of_their_mean_size": 25.0}}}]}